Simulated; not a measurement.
{"property": "adsorption energy", "adsorbate": "CoCp(CO)2", "adsorbate_name": "dicarbonyl(cyclopentadienyl)cobalt", "adsorbate_formula": "C7H5CoO2", "surface": "bare NiSi(010), in the setting Pnma, whose b is the shortest axis", "series": ["Adsorption of compounds of Co on bare NiSi(010), in the setting Pnma, whose b is the shortest axis, changing the ligands", "Adsorption of CoCp(CO)2 on bare silicides and aluminides, changing the compound"], "definition": "The energy of the slab with one adsorbate, less those of the relaxed clean slab and the free adsorbate, so that a negative one means binding. It has no zero-point, thermal or spin–orbit term.", "method": "Plane-wave PAW DFT, with a dipole correction and Gaussian smearing of 0.2 eV, extrapolated to none. r²SCAN+rVV10 relaxed the slabs at a cutoff of 570 eV with a shifted 2×2 mesh, and their energies are single points with a shifted 3×3 mesh. rev-vdW-DF2 and vdW-DF2 each relaxed the lowest structure and its references again, with no search of its own (so a looser form may be lower in it) and with the slab scaled to its own lattice, at 510 eV (570 for vdW-DF2). The free adsorbate is in a box, at Γ with 0.01 eV of smearing, relaxed from a conformer that the learned potential OrbMol chose. The DFT code's cutoffs are the middle of a smooth edge, and its single points have its search for lower electronic states. The slab's runs have no spin, and that with the adsorbate was tested for a magnetic state.", "slab": "The slab was cut from the bulk crystal, with 5 atomic layers. The lowest 2 are held at the bulk's places. Its cell has 40 Ni and 40 Si, and one adsorbate on one side, which is 0.89 per nm².", "search": "The learned potential PET-MAD with D3 and another learned potential proposed poses from 240 starts and 48 further moves. DFT took a few steps in 14 trials, and went on to relax 3. The search was for the whole molecule, and didn't look for its reactions, whose products may lie much lower. A further search with PET-MAD, from 80 more starts, let the molecule's ligands slip on its metal, and DFT's trials include its best whole poses. Starts were put in contact, so a barrier may lie between the gas and a structure here.", "known_errors": "This sort of face wasn't checked against measurements. On others r²SCAN+rVV10 mostly bound small adsorbates too strongly, with mean errors of 23% for atoms, radicals and CO on bare metals, 31% for other molecules there and 41% on bare conducting compounds. Against the RPA on its own structures, on Cu, Ru, Mo and TiN, r²SCAN+rVV10 bound molecules more strongly by 0.42 eV on average (44%, in 38 cases), and atoms and radicals by 0.45 eV (12%, in 17). rev-vdW-DF2 did so by 21% and 13%. In 70 random cases, two searches that were at least as thorough as this one differed by over 0.05 eV in five (by up to 1.2 eV, or about 50%), and in a sixth only one of them found a minimum with the molecule whole. So a lower structure is missed in a few per cent or more. In 25 cases, 1.3 to 2 times the area moved the energy by 0.02 eV on average (1%), and 0.19 at most. On ten metallic faces two more held layers moved CO's and O's energies by 0.06 eV on average (2%), and by 0.13 at most.", "notes": ["A ligand has slipped or loosened, so that 3 of the molecule's 7 Co–C bonds are still near a normal length.", "This five-layer slab takes a (1×2) distortion of up to 0.5 Å, which is calculated and not a measured one, and an adsorbate can change it.", "The energies here count from a higher, metastable form."], "doubts": ["Some of these results are doubtful; see the notes after them."], "adsorption_energy_eV": {"r²SCAN+rVV10": -3.53, "rev-vdW-DF2": -3.11, "vdW-DF2": null}, "why_null": {"vdW-DF2": "It didn't keep this form in that functional. It is split into C2CoO2 (bonded to the surface's Ni and Si) and C5H5 (bonded to the surface's Si). Within the adsorbate 5 Co–C bonds opened."}, "agreement": "The 2 functionals agree on the sign. They span 0.42 eV, or 12% of r²SCAN+rVV10's value.", "in_r²SCAN+rVV10": {"geometry": {"about": "A bond here is a distance within 0.4 Å of the sum of two covalent radii, or 0.3 Å with H.", "binding": "Its Co is bonded to 2 Ni and 2 Si of the surface; 3 of its C are each bonded to 1 Si of the surface; 3 of its C are each bonded to 1 Ni of the surface. Within the adsorbate 4 Co–C bonds opened.", "bonds_to_the_surface": {"adsorbate Co (which had bonds to 7 C) to surface Si": {"ang": [2.21, 2.24], "bond_index_ICOBI": [0.56, 0.37]}, "adsorbate Co (which had bonds to 7 C) to surface Ni": {"ang": [2.5, 2.69], "bond_index_ICOBI": [0.14, 0.1]}, "adsorbate C (which had bonds to 2 C, 1 H and 1 Co) to surface Si": {"ang": [1.91, 2.0, 2.22], "bond_index_ICOBI": [0.81, 0.79, 0.45]}, "adsorbate C (which had bonds to 1 Co and 1 O) to surface Ni": {"ang": [2.07], "bond_index_ICOBI": [0.32]}, "adsorbate C (which had bonds to 2 C, 1 H and 1 Co) to surface Ni": {"ang": [2.11, 2.17], "bond_index_ICOBI": [0.23, 0.26]}}, "height_of_its_lowest_Co_over_the_outermost_Ni_and_Si_ang": 1.31, "its_most_changed_bonds_free_and_adsorbed_ang": {"Co–C": [[2.091, 4.7], [2.063, 4.586], [2.087, 3.44], [2.052, 3.391]], "C–C": [[1.423, 1.576], [1.437, 1.549], [1.405, 1.506], [1.415, 1.506]], "C–H": [[1.077, 1.097], [1.079, 1.095], [1.078, 1.09], [1.078, 1.085]]}, "angles_free_and_adsorbed_deg": {"at its bonded C": [[179.8], [151.5]]}, "largest_move_in_the_slab_but_for_H_ang": {"Si": 0.34}, "shortest_distance_to_its_periodic_images_ang": 3.26}, "parts_of_the_energy_eV": {"straining_the_slab": 0.67, "straining_the_adsorbate": 7.32, "between_its_periodic_images_without_the_slab": -0.04, "joining_the_two_in_those_shapes": -11.48}, "rVV10's_term_within_the_whole_eV": -0.83, "bader_charges_e": {"net_on_the_adsorbate's_atoms": -2.11, "at_its_closest_bonds_before_and_after": {"adsorbate C (which had bonds to 1 Co and 1 O)": [0.97, 0.83], "adsorbate Co (which had bonds to 7 C)": [0.67, 0.12], "surface Ni": [-0.53, -0.3], "adsorbate C (which had bonds to 2 C, 1 H and 1 Co)": [-0.12, -0.64]}}, "dipole_of_the_free_adsorbate_debye": 3.1, "work_function_clean_and_covered_eV": [4.81, 4.63], "d_band_centre_of_the_clean_site_from_the_fermi_level_eV": {"Ni": -1.97}, "other_relaxed_structures": [{"binding": "Its Co is bonded to 2 Ni and 2 Si of the surface; 3 of its C are each bonded to 1 Ni of the surface; 2 of its C are each bonded to 1 Si of the surface. Within the adsorbate 3 Co–C bonds opened. Within the slab 4 Ni–Si bonds opened.", "closest_bonds": ["adsorbate Co (which had bonds to 7 C) to surface Si, 2.25 Å", "adsorbate C (which had bonds to 1 Co and 1 O) to surface Ni, 1.90 Å"], "energy_from_the_same_zero_eV": -2.59}, {"binding": "1 of its C is bonded to 1 Ni of the surface; its Co is bonded to 1 Si of the surface; 1 of its O is bonded to 1 Si of the surface; 1 of its C is bonded to 1 Si of the surface.", "closest_bonds": ["adsorbate C (which had bonds to 1 Co and 1 O) to surface Ni, 1.91 Å", "adsorbate Co (which had bonds to 7 C) to surface Si, 2.33 Å"], "energy_from_the_same_zero_eV": -2.39}], "structure": {"about": "In Å, from the slab's nearest atom, with z along the outward normal.", "cell_ang": [[10.179, 0.0, 0.0], [0.0, 11.095, 0.0], [0.0, 0.0, 28.0]], "adsorbate": ["Co 3.46 -0.73 1.28", "C -1.03 -2.07 1.68", "C -0.26 -3.35 1.90", "C 1.11 -3.12 2.06", "C 1.44 -1.65 1.97", "C 0.09 -0.97 1.64", "H -1.69 -1.90 2.54", "H -0.75 -4.23 2.30", "H 1.77 -3.81 2.58", "H 1.86 -1.32 2.92", "H -0.10 -0.22 2.42", "C 4.53 -1.64 2.28", "O 5.27 -2.26 2.92", "C 2.95 0.85 2.04", "O 2.57 1.47 2.95"], "nearest_atoms_of_the_slab": ["Si 0.00 0.00 0.00", "Si -2.24 -2.44 0.13", "Ni 3.38 1.48 0.12", "Ni 0.86 -4.01 0.16", "Si 5.15 0.01 0.06", "Si 2.50 -2.42 0.16", "Ni -1.61 -4.77 -0.16", "Ni 3.54 -0.93 -1.40", "Si 0.15 -6.28 -0.09", "Ni 3.45 -4.62 -0.15", "Ni 0.86 2.26 -0.15", "Ni 1.02 -1.55 -1.54", "Si -0.56 -3.19 -1.50", "Si 1.91 0.67 -1.45", "Ni -1.50 -0.94 -1.53", "Ni -1.67 1.53 -0.10", "Ni 6.10 -3.85 -0.06", "Si 2.68 3.69 -0.07", "Si 4.47 -3.10 -1.45", "Ni 6.15 -1.55 -1.38"]}}, "as_the_other_functionals_relaxed_it": {"rev-vdW-DF2": {"lattice_longer_by_percent": 0.9, "bond_from_its_Co_to_Si_ang": 2.22, "clean_slab's_largest_move_from_r²SCAN+rVV10's_scaled_one_ang": 0.5}}, "orbital_levels_from_the_vacuum_eV": {"about": "An empty level within 1.2 eV of the vacuum is left out.", "r²SCAN+rVV10": {"free_adsorbate": {"highest_filled": -5.24, "lowest_empty": -2.22}}}, "notes_on_the_results": {"doubts": ["In rev-vdW-DF2 an atom of the slab far from the adsorbate moved by 0.3 Å, so that value may depend on the size of the cell, and compare two forms of the slab.", "It counts as whole, but has 4 Co–C bonds stretched by over 18%, and so has gone part of the way to a reaction."]}, "runs_below": "They are those on the slab with its adsorbate, and any that ran out of memory. The references' had like inputs, and are left out with their warnings. The first steps were stopped after six on purpose, which the DFT code can call a failure.", "run_times": ["relaxations with a learned potential, and not DFT (95 atoms): 41 s on one shared H100.", "search for poses with the learned potential PET-MAD-S 1.6.0 and D3, 2 runs (95 atoms): 1,021 to 1,509 s each on 16 vCPUs (AMD EPYC).", "r²SCAN+rVV10 first steps from several poses in the DFT code, 4 runs (95 atoms): 692 to 1,247 s each on 8 vCPUs (AMD EPYC, Intel Xeon).", "r²SCAN+rVV10 relaxation, 3 runs (95 atoms): 190 to 496 s each on 8 vCPUs (AMD EPYC, Intel Xeon).", "r²SCAN+rVV10 single point (95 atoms): 787 s on 16 vCPUs (AMD EPYC).", "r²SCAN+rVV10 single point, 2 runs (95 atoms): 345 to 495 s each on 8 vCPUs (AMD EPYC).", "rev-vdW-DF2 relaxation (95 atoms): 301 s on 8 vCPUs (AMD EPYC).", "rev-vdW-DF2 single point (95 atoms): 222 s on 8 vCPUs (Intel Xeon).", "vdW-DF2 relaxation (95 atoms): 1,383 s on 8 vCPUs (Intel Xeon).", "vdW-DF2 single point (95 atoms): 360 s on 8 vCPUs (Intel Xeon)."]}